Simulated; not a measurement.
{"formula": "La2HgO2S2", "space_group": "P4_2/nmc", "property": "Bader charges", "method": {"name": "r²SCAN, with Bader's analysis of the density", "program": "our DFT code", "known_error": "In our tests on over 100 crystals, our DFT code's and VASP's mean charges of an element differed by 0.01 e in the median, and by about 0.3 e at most, in perchlorates, where our DFT code's match a calculation with all the electrons."}, "notes": ["A Bader charge is not an oxidation state: in a salt it's usually smaller, and in an alloy it also counts how the atoms share the space.", "Our own script averages the atoms' charges, and gives any maximum of the density on a bond between two like atoms of a non-metal or metalloid to those atoms.", "The values leave out spin–orbit coupling.", "The remaining notes are on the crystal's structure and ground state.", "The gap in r²SCAN is typically 20 to 30% too narrow, by our tests."], "structure": {"origin_choice": 2, "cell": {"a": 4.024, "c": 17.957}, "sites": [["La", "4d", 0.25, 0.25, 0.0696], ["Hg", "2a", 0.75, 0.25, 0.75], ["O", "4c", 0.75, 0.25, 0.5015], ["S", "4d", 0.25, 0.25, 0.3413]], "relaxed_in": "r²SCAN", "starting_structure": "a calculated one, made by putting other elements into a structure from the Materials Project or the Crystallography Open Database and relaxing it with the learned potential PET-OMat"}, "values": {"mean_charges_e": {"La": 2.07, "Hg": 0.49, "O": -1.33, "S": -0.98}, "mean_basin_volumes_Å3": {"La": 19.5, "Hg": 24.4, "O": 12.9, "S": 28.1}}, "ground_state": {"method": "r²SCAN", "program": "our DFT code", "energy_above_hull_meV_per_atom": 22, "magnetic_order": "none"}, "run_times": {"this_property": ["Our DFT code, r²SCAN single point with Bader charges (14 atoms, 243 k-points): 31 s on 4 vCPUs (Intel Xeon)."]}}